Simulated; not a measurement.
{"property": "adsorption energy", "adsorbate": "NO", "adsorbate_name": "nitric oxide", "adsorbate_formula": "NO", "surface": "bare bixbyite Y₂O₃(111)", "series": ["Adsorption of light diatomic gases on bare bixbyite Y₂O₃(111), changing the molecule", "Adsorption of NO on bare oxides, changing the oxide", "Adsorption of NO on bixbyite Y₂O₃(111), changing how the surface is ended"], "definition": "The energy of the slab with one adsorbate, less those of the relaxed clean slab and the free adsorbate, so that a negative one means binding. It has no zero-point, thermal or spin–orbit term.", "method": "Plane-wave PAW DFT, with a dipole correction and Gaussian smearing of 0.01 eV, extrapolated to none. r²SCAN+rVV10 relaxed the slabs at a cutoff of 570 eV with the Γ point. rev-vdW-DF2, RPBE-D3, HSE06-D3 and ωB97M-V are self-consistent single points on those structures, at 510 eV (570 for ωB97M-V). D3 is the dftd3 library's, with zero damping for RPBE and Becke–Johnson damping for HSE06. The free adsorbate is in a box, at Γ. The DFT code's cutoffs are the middle of a smooth edge, and its single points have its search for lower electronic states. Its runs with the adsorbate are spin-polarised, with the total moment held.", "slab": "The slab was cut from the bulk crystal, with 3 trilayers, of which the lowest is held. Its back is bare and relaxed. Its cell has 72 O and 48 Y, and one adsorbate on one side, which is 0.52 per nm².", "search": "The learned potential PET-MAD with D3 proposed poses from 80 starts and 24 further moves. DFT took a few steps in 11 trials, and went on to relax 6. The search was for the whole molecule, and didn't look for its reactions, whose products may lie much lower. Starts were put in contact, so a barrier may lie between the gas and a structure here.", "known_errors": "Against 25 measured energies of small molecules on bare MgO, TiO₂ and ZnO, r²SCAN+rVV10 passed our check. It missed them by 0.12 eV on average (20% of their mean), always binding too strongly, and changes between like cases by 0.08 eV (23%). The other methods' errors in the energies were 9% in rev-vdW-DF2, 17% in RPBE-D3, 24% in HSE06-D3 and 19% in ωB97M-V. None of those adsorbates was a radical or a reactive fragment, so this case counts as unchecked. In 76 adsorptions of molecules on silicon and, less often, its oxide and nitride, mostly weak ones, the mean differences from our values corrected to CCSD(T) were 8% (0.05 eV) for r²SCAN+rVV10, 10% for rev-vdW-DF2, 12% for ωB97M-V, 15% for RPBE-D3 and 17% for HSE06-D3. In 70 random cases, two searches that were at least as thorough as this one differed by over 0.05 eV in five (by up to 1.2 eV, or about 50%), and in a sixth only one of them found a minimum with the molecule whole. So a lower structure is missed in a few per cent or more. In 25 cases, 1.3 to 2 times the area moved the energy by 0.02 eV on average (1%), and 0.19 at most. In 27 cases on nine crystalline faces, a slab half as thick again moved it by 0.01 eV on average (1%) and 0.08 at most, but on rutile TiO₂(110) the thickness moved it by up to 0.3 eV (12%).", "adsorption_energy_eV": {"r²SCAN+rVV10": -0.63, "rev-vdW-DF2": -0.61, "RPBE-D3": -0.47, "HSE06-D3": -0.46, "ωB97M-V": -0.33}, "agreement": "The 5 functionals agree on the sign. They span 0.30 eV, or 48% of r²SCAN+rVV10's value.", "log10_of_the_desorption_rate_per_s": {"about": "Only an estimate, which takes the binding energy for the barrier. Its prefactor of 1e15 per second is assumed, and could be off by two or three powers of ten. Each 0.1 eV of error in the energy is about another, and r²SCAN+rVV10 mostly binds too strongly, so the true rate is probably higher, and may lie outside the range. A reaction may come first.", "150 °C": {"r²SCAN+rVV10": 7, "range_over_the_functionals": [7, 11]}, "300 °C": {"r²SCAN+rVV10": 9, "range_over_the_functionals": [9, 12]}}, "in_r²SCAN+rVV10": {"geometry": {"about": "A bond here is a distance within 0.4 Å of the sum of two covalent radii, or 0.3 Å with H.", "binding": "Its N is bonded to 1 Y of the surface.", "bonds_to_the_surface": {"adsorbate N to surface Y (which had bonds to 5 O)": {"ang": [2.52], "bond_index_ICOBI": [0.28]}}, "height_of_its_lowest_N_over_the_outermost_O_ang": 1.27, "its_most_changed_bonds_free_and_adsorbed_ang": {"N–O": [[1.146, 1.158]]}, "largest_move_in_the_slab_but_for_H_ang": {"Y": 0.05}, "shortest_distance_to_its_periodic_images_ang": 14.72}, "parts_of_the_energy_eV": {"straining_the_slab": 0.05, "straining_the_adsorbate": 0.01, "joining_the_two_in_those_shapes": -0.69}, "rVV10's_term_within_the_whole_eV": -0.11, "bader_charges_e": {"net_on_the_adsorbate's_atoms": -0.19, "at_its_closest_bonds_before_and_after": {"adsorbate N": [0.45, 0.23], "surface Y (which had bonds to 5 O)": [2.18, 2.2]}}, "dipole_of_the_free_adsorbate_debye": 0.18, "shift_of_the_vacuum_level_on_adsorption_eV": 0.1, "moments_muB": {"free_adsorbate": 1.0, "clean_slab": 0.0, "slab_with_the_adsorbate": 1.0, "of_which_on_the_adsorbate_by_hirshfeld": 0.94}, "vibrations": {"about": "Harmonic and unscaled. The slab is fixed but for atoms bonded to the adsorbate (unless 6.5 or more times as heavy as their partner), so some modes are partly the slab's. The zero-point change is with all of it fixed. The adsorbed list has only modes with over 12% of their kinetic energy on the adsorbate. Modes against the surface are rough, and those under 100 cm⁻¹ aren't listed.", "free_per_cm": [1957], "adsorbed_per_cm": [1839, 339, 252, 203, 144, 108], "change_of_zero_point_energy_on_adsorption_eV": 0.04}, "other_relaxed_structures": [{"binding": "Its O is bonded to 1 Y of the surface; its N is bonded to 1 O and 1 Y of the surface.", "closest_bonds": ["adsorbate O to surface Y (which had bonds to 5 O), 2.32 Å", "adsorbate N to surface Y (which had bonds to 6 O), 2.56 Å"], "energy_from_the_same_zero_eV": -0.63}, {"binding": "Its N is bonded to 2 Y of the surface.", "closest_bonds": ["adsorbate N to surface Y (which had bonds to 5 O), 2.73 Å", "adsorbate N to surface Y (which had bonds to 5 O), 2.74 Å"], "energy_from_the_same_zero_eV": -0.55}, {"binding": "Its N is bonded to 1 Y of the surface; its O is bonded to 1 Y of the surface.", "closest_bonds": ["adsorbate N to surface Y (which had bonds to 5 O), 2.58 Å", "adsorbate O to surface Y (which had bonds to 5 O), 2.67 Å"], "energy_from_the_same_zero_eV": -0.53}], "structure": {"about": "In Å, from the slab's nearest atom, with z along the outward normal.", "cell_ang": [[14.966, 0.0, 0.0], [-7.483, 12.961, 0.0], [0.0, 0.0, 25.0]], "adsorbate": ["N 0.97 -1.60 1.25", "O 1.01 -1.29 2.36"], "nearest_atoms_of_the_slab": ["O 0.00 0.00 0.00", "Y -0.25 -2.03 -0.91", "O 1.70 -1.38 -1.85", "Y 1.71 0.90 -1.10", "O 3.70 0.22 -0.50", "Y 3.79 -1.83 -1.28", "O -2.04 -3.25 -0.37", "O 0.30 -4.10 -1.68", "Y -1.82 1.04 -0.79", "O -1.74 -0.94 -2.09"]}}, "orbital_levels_from_the_vacuum_eV": {"about": "A thin slab's edges differ from a thick crystal's, and may be those of either face. An empty level within 1.2 eV of the vacuum is left out.", "r²SCAN+rVV10": {"clean_slab_over_the_whole_zone": {"highest_filled": -5.7, "lowest_empty": -2.19}, "free_adsorbate": {"highest_filled": -4.91, "lowest_empty": -3.91}, "with_the_adsorbate_on_the_mesh": {"highest_filled": -4.89, "lowest_empty": -3.34, "shares_of_those_on_the_adsorbate": [0.91, 0.81]}}, "HSE06": {"clean_slab_over_the_whole_zone": {"highest_filled": -6.37, "lowest_empty": -1.99}, "free_adsorbate": {"highest_filled": -5.95, "lowest_empty": -3.13}, "with_the_adsorbate_on_the_mesh": {"highest_filled": -5.9, "lowest_empty": -2.76, "shares_of_those_on_the_adsorbate": [0.89, 0.81]}}}, "runs_below": "They are those on the slab with its adsorbate, and any that ran out of memory. The references' had like inputs, and are left out with their warnings. The first steps were stopped after six on purpose, which the DFT code can call a failure.", "run_times": ["search for poses with the learned potential PET-MAD-S 1.6.0 and D3 (122 atoms): 842 s on 16 vCPUs (AMD EPYC).", "r²SCAN+rVV10 first steps from several poses in the DFT code, 3 runs (122 atoms): 453 to 2,180 s each on 8 vCPUs (AMD EPYC, Intel Xeon).", "r²SCAN+rVV10 relaxation, 6 runs (122 atoms): 211 to 1,187 s each on 8 vCPUs (AMD EPYC, Intel Xeon).", "run in the DFT code that needed more memory: 152 s on 8 vCPUs (AMD EPYC).", "r²SCAN+rVV10 forces at displaced structures, for vibrations, in the DFT code (122 atoms): 1,020 s on 16 vCPUs (Intel Xeon).", "r²SCAN+rVV10 single point, 4 runs (122 atoms): 303 to 869 s each on 8 vCPUs (AMD EPYC, Intel Xeon).", "rev-vdW-DF2 and RPBE single points (122 atoms): 457 s on 8 vCPUs (AMD EPYC).", "HSE06 single point (122 atoms): 1,576 s on 16 vCPUs (AMD EPYC).", "run in the DFT code that needed more memory: 4,084 s on 16 vCPUs (Intel Xeon).", "ωB97M-V single point (122 atoms): 2,745 s on 32 vCPUs (Intel Xeon)."]}